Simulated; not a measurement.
{"formula": "Eu3Mn2AmO8", "space_group": "Amm2", "property": "magnetic ground state among collinear orders", "method": {"name": "r²SCAN+U (U = 1.7 eV on Mn)", "program": "dft", "known_error": "On oxides and halides with a U in our tests, it told rightly whether a magnet has a net moment or is an antiferromagnet in 158 of 184, missed measured ordered moments by 0.3 μB on average, and gave an order to 10 of 11 that really have none."}, "notes": ["The moments are spins alone, and a site's is that within a sphere whose radius is about 0.4 of its atom's shortest bond.", "A label such as Eu1 counts that element's sites, in the structure's order.", "One compound that might be among its lowest competing phases, EuMn₄Am₃O₁₂ (structure by analogy, space group Pm, with 20 atoms in its primitive cell), went uncalculated, so the energy above the hull may be too low.", "Nearly all the compounds of Am from which the hull is built are copies of like elements' compounds, so a missing competing phase is likelier than usual.", "r²SCAN can make the volume of a compound of divalent Eu 5% too small. It also binds trivalent Eu too weakly, by about 0.6 eV for each Eu atom beyond its usual error, in our test against measurement.", "A partly filled 5f shell has several states in r²SCAN, and a calculation can end in one that is up to 0.1 eV per atom above the lowest, with another gap and another ranking of the magnetic orders. In our tests against measurement, r²SCAN bound trivalent americium too weakly, by about 0.8 eV for each Am atom, and tetravalent by 0.4. So it can make americium divalent where it really isn't.", "The moments on americium are the spins alone, without the orbital moment. In trivalent americium, the usual kind, the orbital moment cancels the spin, so americium may really have no moment.", "The fillings of the 5f orbitals in these states weren't compared, so some of the difference between them may not be a coupling of the spins."], "caution": "Some of these results are doubtful; see the notes after them.", "values": {"magnetic_order": "antiferromagnetic", "kind_of_order_is_decided_in_this_method": false, "net_moment_μB_per_formula_unit": 0.0, "site_moments_μB": {"Eu1": [6.33, -6.33], "Eu2": [6.33, -6.33], "Eu3": [6.33, -6.33], "Mn1": [3.34, -3.34], "Mn2": [3.36, -3.36], "Am": [5.48, -5.48], "O1": [0.04, -0.04], "O2": [0.04, -0.04], "O3": [0.05, -0.05], "O4": [0.04, -0.04], "O5": [0.04, -0.04]}, "list_of_orders": [{"order": "the ground state's order (spins opposed in all of the Am–Mn2 pairs at 3.24 Å, all of the Am–Mn1 pairs at 3.25 Å, none of the Mn1–Mn2 pairs at 3.82 Å, none of the Am–Mn2 pairs at 4.47 Å, none of the Am–Am pairs at 5.40 Å and none of the Eu1–Eu2 pairs at 3.59 Å)", "energy_meV_per_magnetic_atom": -1.5}, {"order": "Eu and Am opposed to Mn (spins opposed in all of the Am–Mn2 pairs at 3.24 Å, all of the Am–Mn1 pairs at 3.25 Å, none of the Mn1–Mn2 pairs at 3.82 Å, all of the Am–Mn2 pairs at 4.47 Å, none of the Am–Am pairs at 5.40 Å and none of the Eu1–Eu2 pairs at 3.59 Å)", "energy_meV_per_magnetic_atom": -1.4}, {"order": "parallel spins", "energy_meV_per_magnetic_atom": 0}, {"order": "Am opposed to Eu and Mn (spins opposed in all of the Am–Mn2 pairs at 3.24 Å, all of the Am–Mn1 pairs at 3.25 Å, none of the Mn1–Mn2 pairs at 3.82 Å, all of the Am–Mn2 pairs at 4.47 Å, none of the Am–Am pairs at 5.40 Å and none of the Eu1–Eu2 pairs at 3.59 Å)", "energy_meV_per_magnetic_atom": 17.8}, {"order": "Eu opposed to Mn and Am", "energy_meV_per_magnetic_atom": 29}]}, "structure": {"cell": {"a": 5.379, "b": 5.38, "c": 12.541}, "sites": [["Eu", "2a", 0, 0, 0.0006], ["Eu", "2a", 0, 0, 0.2866], ["Eu", "2b", 0.5, 0, 0.5], ["Mn", "2a", 0, 0, 0.6421], ["Mn", "2b", 0.5, 0, 0.1435], ["Am", "2b", 0.5, 0, 0.7855], ["O", "2a", 0, 0, 0.4694], ["O", "2a", 0, 0, 0.8175], ["O", "2b", 0.5, 0, 0.3175], ["O", "2b", 0.5, 0, 0.9656], ["O", "8f", 0.2506, 0.2495, 0.6435]], "relaxed_in": "r²SCAN+U (U = 1.7 eV on Mn)", "starting_structure": "a guess, made by putting other elements into another crystal's structure, with its cell estimated from like compounds, by learned potentials and a fit to DFT's volumes"}, "ground_state": {"method": "r²SCAN+U", "program": "dft", "energy_above_hull_meV_per_atom": 30}, "notes_on_the_results": {"notes": ["By their coarse meshes of k-points, the list's energies can be several meV off.", "Its Eu has a moment of about 6 μB, which marks it as trivalent, or nearly so. The real trivalent ion has no moment in its ground state, since its orbital moment, which is left out here, cancels its spin. r²SCAN+U also puts its one empty majority-spin 4f level at or just above the Fermi level, which closes any real gap or makes it far too narrow.", "Mn and Am spins are opposed in all of the Am–Mn2 pairs at 3.23 Å and in all of the Am–Mn1 pairs at 3.24 Å. Eu spins are parallel out to 3.59 Å, and opposed in all of the Eu2–Eu3 pairs at 3.79 Å and in all of the Eu1–Eu2 pairs at 3.80 Å. The spins form alternating (110) layers, 1.9 Å apart. The pairs of Mn and Am spins that O bridges at over 140° are Mn–O–Mn at 3.80 Å (179°), all parallel; Am–O–Mn at 4.49 Å (180°), all parallel; and Am–O–Am at 5.38 Å (163°), all parallel.", "This is the lowest state found from 48 collinear starts. The list's distances and energies, per Eu or Mn or Am atom, are from rougher runs with fewer k-points, on the structure relaxed from parallel spins. With the two compared states relaxed and with the full k-points, this state lies 24 meV per Eu or Mn or Am atom below parallel spins. The list leaves out further states, from +4.5 up.", "The electrons with a U may settle in several states, and this is the lowest that a search found in this cell.", "r²SCAN puts europium's filled 4f states too high, which often closes a gap. In that functional the crystal's electrons nearly fill whole bands, so the real one may well be a semiconductor. r²SCAN puts the filled 5f levels of americium too high and the empty ones too low, which can close a gap.", "Its bands and formation energy have no values with spin–orbit coupling, since the run with it ended with other moments than the run without, which may or may not be the coupling's doing.", "The sizes of their spin moments in μB with the coupling, and in brackets without it, are: Eu 6.30 (6.33), Mn 3.37 (3.36), Am 5.26 (5.47), net 6.51 (0.03) per formula unit."]}}